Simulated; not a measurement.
{"formula": "Sr2Ca4As3F2", "space_group": "I4/mmm", "property": "relaxed structure and formation energy", "method": {"name": "r²SCAN", "program": "dft", "known_error": "On compounds other than oxides and halides in our tests, it missed measured formation enthalpies by 0.06 eV per atom and volumes by 1.6% on average. Its competing phases and elements may have used any of our builds. Put on one zero, their energies agreed within 0.13 meV per atom in nine of ten, but about one magnetic run in fifty ended in another state."}, "notes": ["A learned potential took the relaxation's first steps, and DFT finished it. No distortion of lower symmetry was looked for, except any that an order of spins or orbitals brings, so the crystal may be unstable against one.", "The hull is built from a list of measured and predicted phases of these elements, in the same method. Most of those were relaxed by a learned potential and then loosely by DFT, which in a few left the potential's cell as it was.", "The states at the Fermi level are averaged over about 0.1 eV.", "A label such as As1 counts that element's sites, in the structure's order.", "Our list of phases has no other structure of this formula, so none was compared."], "values": {"formation_energy_eV_per_atom": -2.049, "energy_above_hull_meV_per_atom": 64, "cohesive_energy_eV_per_atom": 4.08, "band_gap_eV": 0.0, "states_at_fermi_level_per_eV_per_atom": 0.3, "unenhanced_sommerfeld_coefficient_mJ_per_K2_per_mol_of_atoms": 0.71, "density_g_per_cm3": 3.79, "volume_Å3_per_atom": 23.81, "magnetic_order": "none", "dimensions_of_bonding": 3, "is_polar": false, "nearest_neighbours_Å": {"Ca–F": 2.37, "Sr–F": 2.54, "Ca–As": 2.98, "Sr–As": 3.18}, "neighbours": {"Sr": "1 F at 2.54 Å and 5 As (1 at 3.18 and 4 at 3.39 Å) [SrFAs₅ octahedron, angles 76 to 104°]", "Ca": "2 F at 2.37 Å (159° apart) and 4 As (2 at 2.98 and 2 at 3.19 Å) [CaF₂As₄ octahedron, angles 82 to 103°]", "As1": "8 Ca at 2.98 Å", "As2": "5 Sr (1 at 3.18 and 4 at 3.39 Å) and 4 Ca at 3.19 Å", "F": "4 Ca at 2.37 Å and 1 Sr at 2.54 Å"}, "shortest_distances_of_other_pairs_Å": {"Ca–Ca": 3.3, "Sr–Ca": 3.78}, "lowest_mixture_of_other_formulas": [{"formula": "SrCa2As2", "space_group": "P-3m1", "share_of_atoms": 0.682, "formation_energy_eV_per_atom": -1.401, "structure_is_by_analogy": true}, {"formula": "CaF2", "space_group": "Fm-3m", "share_of_atoms": 0.273, "formation_energy_eV_per_atom": -4.245, "structure_is_from": "the Materials Project"}, {"formula": "Sr", "share_of_atoms": 0.045}], "energy_above_that_mixture_meV_per_atom": 64}, "structure": {"cell": {"a": 4.662, "c": 24.109}, "sites": [["Sr", "4e", 0, 0, 0.2993], ["Ca", "8g", 0, 0.5, 0.0771], ["As", "2a", 0, 0, 0], ["As", "4e", 0, 0, 0.1675], ["F", "4e", 0, 0, 0.4047]], "relaxed_in": "r²SCAN", "before_relaxation": {"source": "a calculated one from the Alexandria database", "space_group": "I4/mmm", "cell": {"a": 4.708, "c": 24.231}, "sites": [["Sr", "4e", 0, 0, 0.2989], ["Ca", "8g", 0, 0.5, 0.0771], ["As", "2a", 0, 0, 0], ["As", "4e", 0, 0, 0.1675], ["F", "4e", 0, 0, 0.4051]]}}, "notes_on_the_results": {"notes": ["Through its 5 As and 1 F, Sr shares faces with 4 Ca, edges with 8 Sr, and corners with 4 Sr (Sr–As–Sr 153°) and 12 Ca. Through its 4 As and 2 F, Ca shares faces with 2 Sr and 4 Ca, edges with 3 Ca, and corners with 6 Sr and 8 Ca (Ca–F/As–Ca 113 to 180°).", "The formation energy is relative to fcc Sr (ferromagnetic in r²SCAN, unlike the real metal; the moments lower that metal by about 8 meV per Sr atom), fcc Ca, black As (not its usual form) and F₂ molecules.", "No lower state came from starting with parallel or opposed spins."]}, "run_times": {"relaxation_and_ground_state": ["The learned potential PET-MAD, first guess at the structure, which DFT may not use (11 atoms): 15 s on 4 vCPUs (AMD EPYC).", "r²SCAN single point, 8 runs (11 atoms): from 9 s (128 k-points, light settings) to 43 s (128 k-points, spin-polarised, light settings) on 4 vCPUs (AMD EPYC), summing to 3.0 min.", "r²SCAN single point, 2 runs (22 atoms, 64 k-points, spin-polarised, light settings): 8 to 12 s each on 16 vCPUs (AMD EPYC).", "r²SCAN relaxation (11 atoms, 144 k-points, 7 steps): 13 s on 16 vCPUs (AMD EPYC).", "r²SCAN single point with band energies (11 atoms, 243 k-points, bands at 87 k-points): 13 s on 16 vCPUs (AMD EPYC).", "Together these used 25 vCPU-minutes."]}}